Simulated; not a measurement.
{"formula": "Hf5Te4", "space_group": "I4/m", "property": "vacancy", "of": {"defect": "Te vacancy", "charge": 0}, "method": {"name": "r²SCAN supercell, relaxed in a fixed cell", "program": "dft", "known_error": "In 25 pure metals the vacancy's energy was 0.3 eV from the measured one on average and up to 1.1 eV off; no alloy or metallic compound was checked, and of magnetic compounds only two oxides, whose O vacancies were 0.3 and 0.9 eV too high."}, "notes": ["It is in a supercell of 54 atoms that repeats every 10.7 Å.", "Its cell was run without spin, so no moment was looked for.", "In the compound the chemical potential of Te is at most its element's, and wherever it is lower, the vacancy costs less by as much.", "The values leave out spin–orbit coupling."], "structure": {"cell": {"a": 10.708, "c": 3.802}, "sites": [["Hf", "2a", 0, 0, 0], ["Hf", "8h", 0.3106, 0.3691, 0], ["Te", "8h", 0.0524, 0.2836, 0]], "relaxed_in": "r²SCAN", "starting_structure": "a calculated one from the Materials Project"}, "values": {"formation_energy_with_its_atom_put_in_its_element_eV": 3.7, "the_same_with_no_atom_moved_eV": 3.85, "element_as": "trigonal Te (space group P3_121)", "change_of_net_moment_muB": null}, "ground_state": {"method": "r²SCAN", "program": "dft", "energy_above_hull_meV_per_atom": 27, "magnetic_order": "none"}, "notes_on_the_results": {"notes": ["Relaxing moves the nearest atoms: 6 Hf by between 0.17 Å inwards and 0.01 Å outwards.", "A learned potential (PET-OMat) gave DFT its first guess, and found no other low minimum by pushing the atoms around this vacancy."]}, "run_times": {"this_property": ["The learned potential PET-OMat, relaxations of a supercell with a vacancy (53 atoms, 1 defect position): 30 s on 16 vCPUs (Intel Xeon).", "r²SCAN relaxation in a fixed cell (53 atoms, 3×3×3 k-mesh, 6 steps): 7.2 min on 16 vCPUs (Intel Xeon).", "r²SCAN relaxation in a fixed cell (54 atoms, 3×3×3 k-mesh, 4 steps): 6 s on one H100 GPU.", "r²SCAN single point, 2 runs: 7 s (9 atoms, 648 k-points) and 69 s (53 atoms, 3×3×3 k-mesh) on 16 vCPUs (AMD EPYC).", "r²SCAN single point (9 atoms, 162 k-points): 9 s on 4 vCPUs (AMD EPYC).", "r²SCAN single point (53 atoms, 108 k-points): 10 s on one H100 GPU.", "Together these used 2.4 vCPU-hours and 16 s of an H100.", "Its runs, timed or not, include those on the perfect crystal, but not any shared ones behind its element's energy."]}}